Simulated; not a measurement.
{"material": "amorphous Hf₀.₉Mg₀.₁O₁.₉ on SiGe₃", "family": "amorphous insulators on silicon, germanium and other cubic channels", "design": {"channel": "SiGe3", "host": "Hf", "guest": "Mg", "share": 0.1, "nitrogen": 0}, "what": "band alignment of amorphous Hf₀.₉Mg₀.₁O₁.₉ and SiGe₃(001), as the mean of 10 stacks", "method": "A stack is periodic, with two abrupt interfaces on SiGe₃(001), and has no native oxide, interlayer, hydrogen or fixed charge. The insulator has just enough extra anions to take the electrons of the faces' cut bonds. The channel is an unstrained, ordered cell of eight atoms, and not a random alloy. The insulator was melted and quenched between the faces by the learned potential PET-MAD, with every mass set to 25 u, under restraints that keep the channel whole, its back bonds free of anions, the anions apart and the film unpolarised. Then r²SCAN relaxed it for up to about eight steps at one k-point, with the channel's inner planes held, and lined up the two sides by the potentials at their atoms. The insulator's edges are medians over 6 cells of the glass alone, which PET-MAD quenched and r²SCAN relaxed. They are from PBE0 with 1/ε∞ of exact exchange, in one snapshot of PET-MAD's zero-point and 300 K vibrations. The channel's edges are HSE06's at r²SCAN's lattice, with the valence edge raised as spin–orbit coupling raises r²SCAN's. The code is our DFT code, but for the channel's lattice and spin–orbit shift and the glass's ε∞, which are VASP's. The optical permittivity is from r²SCAN in VASP.", "check_against_measurements": {"summary": "This method failed its check, against internal photoemission from one group on 12 channels and photoemission from seven groups on silicon. Between channels, a change in the insulator's conduction edge over the channel's valence edge was 0.68 eV off (root mean square), where 0.5 was allowed and predicting no change gives 0.70. A change of insulator was 0.69 eV off for electrons, against 0.64, and 0.87 for holes, against 0.92. Without silica, both were about twice as far off as predicting no change. Against internal photoemission, the conduction edges of insulators other than silica lay 0.5 eV too low on silicon, on average, and 0.5 eV too high on germanium. Barriers for holes were 0.7 eV too high on average, and Al₂O₃'s and HfO₂'s on silicon 0.9 to 2.3 eV too high. Nine of the alloy channels weren't compared, SiGe among them. The channel's gap, which the barrier for electrons subtracts, is unchecked, as are the density, the permittivity and the bonds.", "properties": {}}, "caveats": ["The potential feels no long-range field, and it sets where the ions near the interface end up, and so the interface's dipole. Melting eight pairs again in r²SCAN moved their mean barriers by up to 0.7 eV, and the standard errors leave that out.", "A stack has a gap if r²SCAN gives it over 0.3 eV at its one k-point. The others are averaged in, and the mean is unsound if they are the majority.", "By our own rule, a cell is partly crystallised if its cations' strongest Bragg peak is over half a perfect crystal's. Glassy ones have 0.15 to 0.4 of it, and some lie between.", "The hybrid's gaps of these glasses can miss those of real films by about 2 eV either way. Silica's is 9.9 eV against a measured 8.9 (Afanas'ev and Stesmans, 2000)."], "percent_of_stacks_with_a_gap": 90.0, "channel_gap_ev": 0.817, "values": {"electron_barrier_ev": 2.287, "hole_barrier_ev": 2.888, "insulator_gap_ev": 5.992, "density_g_cm3": 8.674, "optical_permittivity": 4.077}, "standard_errors_of_sampling": {"electron_barrier_ev": 0.172, "hole_barrier_ev": 0.163, "insulator_gap_ev": 0.085, "density_g_cm3": 0.077, "optical_permittivity": 0.036}, "standard_deviation_between_stacks_ev": 0.5, "with_the_glass_edges_from": {"r2scan": {"electron_barrier_ev": 1.824, "hole_barrier_ev": 1.972}, "hse06": {"electron_barrier_ev": 2.205, "hole_barrier_ev": 2.679}, "dielectric_dependent_pbe0_at_rest": {"electron_barrier_ev": 2.552, "hole_barrier_ev": 3.025}}, "partly_crystallised_but_counted_with_the_rest": {"stacks": "1 of 10", "cells_of_the_glass": "0 of 6"}, "definitions": "The barrier for holes is the channel's valence edge less the insulator's, and that for electrons is the insulator's conduction edge less the channel's. By our own rule, the glass's valence edge passes over one filled level for every 20 anions, which in oxides usually puts it 0.2 to 0.7 eV under the highest, and with nitrogen can put it further. Its conduction edge passes over up to as many empty levels that are spread over fewer than ten atoms.", "run_times": ["r²SCAN and HSE06 on the channel's crystal in our DFT code (8 atoms): 227 s on 16 vCPUs (AMD EPYC).", "melt, quench and vibrations of the glass with PET-MAD, 6 runs (104 atoms): 1,799 to 2,653 s each on 4 vCPUs (AMD EPYC).", "r²SCAN relaxation of the glass in our DFT code, 6 runs (104 atoms): 200 to 712 s each on 16 vCPUs (AMD EPYC).", "levels of the glass in our DFT code, once with HSE06 and twice with dielectric-dependent PBE0, 6 runs (104 atoms): 451 to 629 s each on 16 vCPUs (AMD EPYC).", "melt and quench of the insulator on the channel with PET-MAD, 10 runs (223 atoms): 911 to 1,420 s each on 16 vCPUs (AMD EPYC, Intel Xeon).", "r²SCAN relaxation of the stack in our DFT code, 10 runs (223 atoms): 281 to 754 s each on 16 vCPUs (Intel Xeon)."]}